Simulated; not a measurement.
{"material": "amorphous SiO₂/largely crystalline HfO₂ with an oxide layer of 50% Ga and 50% Sn, at 3.6×10¹⁴ cations/cm²", "family": "thinner and thicker dipole layers between amorphous silica and largely crystalline hafnia", "design": {"dopant": "Sn", "codopant": "Ga", "share": 50, "cations": 4}, "added_cations_1e14_per_cm2": {"Ga": 1.81, "Sn": 1.81}, "method": "Learned potentials made this structure. NEP89 quenched the two films, and PET-MAD relaxed them, and then, with every mass set to 25 u, melted the middle of the stack at 5000 K, held it at 3200 K for 4.5 ps, cooled it to 1400 K in 9 ps and then to 100 K, and relaxed it. r²SCAN at 500 eV (PAW, Γ point, dipole correction) then relaxed it for up to 12 steps, towards 0.12 eV/Å. Atoms tagged 0 stayed where the potentials put them, and those tagged 2 moved as one body. The undoped stacks' and crystalline oxides' values were calculated beforehand in the DFT code, with the same PAW files. A threshold shift is the vacuum step of a blank, which is the same stack with a layer of HfO₂, less this stack's. The blank's layer has as many cations as this one. What HSE06 adds to the blank is taken from a blank with eight. No cell was tested for whether bonds still join the silica to the hafnia.", "check_against_measurements": "At this dose the method failed its check. With La, Al and Y, mean shifts from the blank were 0.165 V off, where predicting no shift gives 0.166, though the three came out in the measured order. From the stack with no layer, which wasn't the check's zero, they were 0.05 V off. The measured values were interpolated or scaled from other doses, and the other elements and quantities are unchecked at this one. No measured shift was compared for Ga. No measured shift was compared for Sn.", "limits": "There is no silicon channel, gate metal or fixed charge, and the layer was put at the interface by hand. The potentials have no explicit long-range electrostatics. PET-MAD's energies favour large dipoles more than r²SCAN's do, so it probably exaggerates differences between layers. The slab's free faces can set its gap. The melt's height is fixed by an assumed volume for each oxide, which the added thickness mostly repeats.", "note": "This is one small glass. Its step scatters from glass to glass by 0.6 to 1.2 V, depending on the layer, so only the mean of many is a prediction. A state's shares are as the DFT code divides it among the atoms, and another division would give other shares.", "zero_of_the_shifts": "The blank only adds HfO₂ to HfO₂, which should shift nothing, yet its vacuum step lies 0.21 ± 0.05 V from that of the stack with no layer, for an unknown cause. So the zero of these shifts is unsure by about that much, and those from the blank were mostly more negative than the measured ones.", "threshold_shift_of_all_cells_V": {"mean": 0.028, "standard_error": 0.079, "cells": 119, "mean_from_the_stack_with_no_layer": 0.277}, "r2SCAN": {"vacuum_step_hafnia_less_silica_eV": -2.595, "slab_gap_eV": 3.652, "highest_filled_state_shares": {"O": 0.97, "Si": 0.03, "Hf": 0.0, "Sn": 0.0, "Ga": 0.0}, "lowest_empty_state_shares": {"O": 0.47, "Si": 0.01, "Hf": 0.43, "Sn": 0.08, "Ga": 0.01}, "threshold_shift_V": 1.204, "largest_force_left_eV_per_angstrom": 0.085, "dopants": {"Ga": {"effective_coordination_number": 3.84, "oxygen_bond_angstrom": 1.845, "share_of_its_oxygens_on_Si": 0.29, "share_of_its_oxygens_on_Hf": 0.57}, "Sn": {"effective_coordination_number": 5.48, "oxygen_bond_angstrom": 2.046, "share_of_its_oxygens_on_Si": 0.25, "share_of_its_oxygens_on_Hf": 0.83}}, "Si_O_Si_bridges": 44, "oxygens_on_one_Si": 8, "O_O_bonds": 0}, "structure_from_the_learned_potentials": {"cell_angstrom": [10.5, 10.5, 28.0], "elements": "O O O O O O O O O O Si O O Si O Si O Si Si Si O O Si O Si Si O O O O O O O O O Si Si Si Si O O O O Si Si Si Si O O O O O O Si O Si Si Si O Si Si O O O Si O O O O O O O O O Hf O O Hf O O O O Hf Hf O Hf Hf O O O O O O O Hf Hf Hf O O O Hf O O O O Hf O O O O O Hf Hf O O O O Hf O O O Hf Hf O O Hf Hf O O O Hf O Hf O O Hf Hf O Hf O Hf O O O O O O Sn O Ga O Sn O O Ga", "tags": "11111101011001100110110011000111111010000000110010101101010001010100000021221212222211112112111112211221111222121222221121212211222221111121221111111111111", "positions_angstrom": [[1.883, 4.46, 11.261], [5.542, 6.581, 13.595], [8.708, 9.753, 10.398], [0.748, 10.422, 10.578], [9.978, 4.008, 10.356], [1.649, 0.188, 13.065], [4.453, 9.65, 6.795], [9.579, 0.52, 12.504], [8.537, 1.467, 6.346], [8.978, 6.5, 10.945], [2.382, 5.978, 11.162], [7.376, 3.233, 5.033], [0.946, 4.693, 7.035], [1.599, 4.4, 15.933], [5.734, 0.014, 10.571], [6.876, 3.673, 8.956], [5.668, 2.308, 6.558], [5.706, 10.176, 12.17], [0.974, 3.396, 10.46], [7.638, 4.477, 6.074], [7.484, 4.678, 10.022], [6.967, 2.117, 9.446], [7.037, 1.801, 5.818], [3.736, 7.984, 8.854], [0.615, 0.729, 11.973], [10.038, 10.136, 9.557], [4.227, 7.091, 6.447], [0.634, 2.072, 6.626], [2.06, 8.692, 6.928], [9.647, 8.419, 12.512], [4.408, 3.57, 14.025], [3.366, 5.826, 9.866], [7.234, 9.713, 12.586], [8.451, 4.142, 14.267], [1.063, 6.951, 11.161], [10.15, 5.696, 7.059], [10.134, 6.974, 11.962], [1.544, 3.213, 7.364], [5.978, 0.838, 9.205], [6.539, 0.26, 5.441], [0.088, 8.867, 8.76], [5.784, 6.479, 8.424], [7.687, 3.846, 7.572], [4.573, 2.698, 7.684], [4.767, 7.294, 12.372], [4.62, 6.799, 9.511], [0.469, 8.68, 7.178], [9.09, 5.178, 5.933], [5.414, 7.046, 10.893], [5.279, 3.87, 8.599], [4.741, 8.9, 12.513], [10.352, 9.984, 6.403], [0.917, 2.238, 11.556], [8.741, 9.706, 12.034], [9.738, 0.863, 8.533], [9.734, 5.099, 14.458], [5.798, 6.813, 6.816], [9.005, 5.232, 9.977], [4.536, 1.378, 8.64], [9.944, 0.983, 6.933], [3.575, 8.362, 7.265], [10.206, 5.85, 13.111], [6.461, 5.6, 5.987], [10.368, 0.642, 15.432], [6.073, 9.755, 6.658], [5.153, 0.914, 12.982], [9.519, 5.755, 8.552], [6.605, 8.215, 6.506], [3.15, 3.108, 7.023], [6.627, 10.364, 8.073], [1.504, 2.949, 8.952], [10.481, 7.232, 6.661], [4.684, 1.339, 21.15], [6.349, 1.836, 15.469], [1.181, 8.06, 22.539], [1.179, 9.314, 20.956], [4.696, 6.706, 16.486], [6.43, 5.476, 21.439], [8.213, 5.184, 17.654], [1.184, 6.588, 21.151], [6.43, 4.101, 22.909], [8.177, 9.316, 20.956], [9.931, 5.477, 21.439], [4.683, 2.808, 22.541], [6.063, 5.341, 19.163], [1.37, 3.977, 18.85], [9.813, 1.06, 17.244], [8.072, 10.492, 17.322], [8.18, 6.591, 21.149], [1.148, 5.396, 17.213], [2.88, 2.587, 19.157], [1.184, 4.063, 20.959], [3.052, 8.079, 18.352], [6.442, 0.006, 19.319], [2.618, 7.232, 16.556], [1.132, 9.202, 18.802], [1.674, 10.405, 14.977], [2.933, 1.661, 22.967], [2.93, 4.102, 22.917], [2.75, 5.413, 15.362], [8.465, 3.679, 18.844], [9.926, 1.662, 22.966], [2.933, 6.912, 22.967], [10.077, 5.165, 19.311], [8.258, 2.542, 17.012], [6.518, 6.389, 17.484], [3.214, 1.142, 15.397], [6.43, 9.352, 22.914], [8.181, 1.344, 21.14], [4.681, 6.591, 21.148], [1.414, 0.235, 17.342], [9.928, 0.226, 21.44], [4.667, 3.834, 18.959], [6.43, 6.91, 22.966], [9.931, 6.912, 22.965], [4.687, 9.315, 20.954], [4.678, 4.064, 20.958], [2.93, 0.226, 21.439], [1.947, 3.126, 16.857], [2.506, 8.612, 15.238], [1.18, 1.339, 21.156], [4.627, 9.25, 18.891], [4.682, 8.06, 22.539], [9.945, 10.478, 19.124], [2.931, 9.353, 22.908], [8.181, 2.81, 22.535], [6.424, 1.323, 17.544], [10.236, 2.668, 18.564], [8.181, 4.068, 20.953], [6.436, 1.659, 22.964], [8.18, 8.061, 22.54], [9.929, 4.104, 22.91], [6.433, 0.224, 21.438], [3.046, 5.143, 19.258], [0.475, 4.065, 14.866], [9.819, 6.572, 17.596], [8.097, 9.074, 18.801], [6.282, 4.77, 16.062], [1.181, 2.812, 22.543], [9.659, 6.202, 15.61], [2.932, 5.474, 21.444], [9.926, 9.353, 22.911], [9.835, 7.973, 19.155], [4.731, 0.063, 17.38], [3.29, 6.574, 12.375], [2.909, 10.408, 19.373], [4.713, 2.642, 17.353], [3.096, 1.397, 17.488], [8.1, 7.686, 17.267], [7.404, 3.374, 15.49], [0.8, 8.0, 17.174], [4.77, 5.28, 14.842], [6.199, 7.999, 18.78], [6.608, 2.748, 19.014], [4.751, 1.849, 14.45]]}, "structure_after_r2SCAN": {"cell_angstrom": [10.5, 10.5, 28.0], "elements": "O O O O O O O O O O Si O O Si O Si O Si Si Si O O Si O Si Si O O O O O O O O O Si Si Si Si O O O O Si Si Si Si O O O O O O Si O Si Si Si O Si Si O O O Si O O O O O O O O O Hf O O Hf O O O O Hf Hf O Hf Hf O O O O O O O Hf Hf Hf O O O Hf O O O O Hf O O O O O Hf Hf O O O O Hf O O O Hf Hf O O Hf Hf O O O Hf O Hf O O Hf Hf O Hf O Hf O O O O O O Sn O Ga O Sn O O Ga", "tags": "11111101011001100110110011000111111010000000110010101101010001010100000021221212222211112112111112211221111222121222221121212211222221111121221111111111111", "positions_angstrom": [[1.902, 4.512, 11.25], [5.732, 6.756, 13.554], [8.78, 9.82, 10.44], [0.817, 10.438, 10.584], [10.0, 3.956, 10.345], [1.86, 0.26, 13.063], [4.453, 9.65, 6.795], [9.742, 0.494, 12.589], [8.537, 1.467, 6.346], [9.112, 6.4, 11.034], [2.476, 6.009, 11.166], [7.376, 3.233, 5.033], [0.946, 4.693, 7.035], [2.119, 4.619, 16.009], [5.776, 0.048, 10.6], [6.876, 3.673, 8.956], [5.668, 2.308, 6.558], [5.829, 10.231, 12.196], [1.015, 3.408, 10.463], [7.638, 4.477, 6.074], [7.51, 4.675, 10.024], [6.969, 2.118, 9.441], [7.037, 1.801, 5.818], [3.736, 7.984, 8.854], [0.749, 0.738, 11.991], [10.093, 10.159, 9.561], [4.227, 7.091, 6.447], [0.634, 2.072, 6.626], [2.06, 8.692, 6.928], [9.747, 8.418, 12.482], [5.018, 3.752, 14.126], [3.489, 5.81, 9.913], [7.345, 9.735, 12.611], [8.958, 4.313, 14.374], [1.194, 7.027, 11.072], [10.15, 5.696, 7.059], [10.302, 7.003, 11.931], [1.544, 3.213, 7.364], [5.978, 0.838, 9.205], [6.539, 0.26, 5.441], [0.088, 8.867, 8.76], [5.784, 6.479, 8.424], [7.687, 3.846, 7.572], [4.573, 2.698, 7.684], [4.841, 7.403, 12.366], [4.667, 6.846, 9.52], [0.469, 8.68, 7.178], [9.09, 5.178, 5.933], [5.466, 7.195, 10.878], [5.279, 3.87, 8.599], [4.801, 9.008, 12.559], [10.352, 9.984, 6.403], [1.009, 2.256, 11.574], [8.855, 9.726, 12.064], [9.738, 0.863, 8.533], [10.229, 5.289, 14.537], [5.798, 6.813, 6.816], [9.045, 5.197, 9.981], [4.536, 1.378, 8.64], [9.944, 0.983, 6.933], [3.575, 8.362, 7.265], [10.601, 5.999, 13.152], [6.461, 5.6, 5.987], [10.911, 0.878, 15.53], [6.073, 9.755, 6.658], [5.4, 1.003, 13.048], [9.519, 5.755, 8.552], [6.605, 8.215, 6.506], [3.15, 3.108, 7.023], [6.627, 10.364, 8.073], [1.504, 2.949, 8.952], [10.481, 7.232, 6.661], [5.244, 1.544, 21.232], [6.87, 1.993, 15.533], [1.742, 8.265, 22.622], [1.739, 9.519, 21.039], [5.246, 6.923, 16.563], [6.991, 5.681, 21.522], [8.754, 5.408, 17.732], [1.744, 6.794, 21.234], [6.99, 4.306, 22.992], [8.738, 9.521, 21.039], [10.491, 5.682, 21.522], [5.244, 3.014, 22.624], [6.629, 5.548, 19.245], [1.913, 4.188, 18.929], [10.359, 1.287, 17.339], [8.626, 10.711, 17.413], [8.741, 6.797, 21.232], [1.675, 5.6, 17.295], [3.427, 2.795, 19.214], [1.745, 4.268, 21.042], [3.609, 8.31, 18.407], [6.985, 0.222, 19.397], [3.163, 7.471, 16.611], [1.696, 9.419, 18.878], [2.168, 10.638, 14.961], [3.493, 1.866, 23.05], [3.491, 4.307, 23.0], [3.286, 5.618, 15.453], [8.997, 3.912, 18.92], [10.487, 1.867, 23.049], [3.493, 7.118, 23.05], [10.626, 5.384, 19.397], [8.784, 2.76, 17.097], [7.066, 6.618, 17.565], [3.702, 1.366, 15.438], [6.991, 9.558, 22.997], [8.742, 1.549, 21.224], [5.242, 6.796, 21.23], [1.958, 0.451, 17.443], [10.489, 0.431, 21.523], [5.217, 4.051, 19.037], [6.99, 7.115, 23.049], [10.491, 7.117, 23.048], [5.248, 9.52, 21.037], [5.239, 4.269, 21.041], [3.491, 0.432, 21.522], [2.472, 3.342, 16.934], [3.03, 8.868, 15.325], [1.741, 1.544, 21.239], [5.177, 9.47, 18.971], [5.243, 8.265, 22.622], [10.5, 10.697, 19.212], [3.492, 9.558, 22.991], [8.742, 3.015, 22.618], [6.967, 1.527, 17.627], [10.771, 2.9, 18.65], [8.742, 4.273, 21.036], [6.996, 1.864, 23.047], [8.741, 8.266, 22.623], [10.49, 4.309, 22.993], [6.994, 0.429, 21.521], [3.595, 5.353, 19.342], [1.0, 4.29, 14.939], [10.364, 6.796, 17.666], [8.652, 9.29, 18.878], [6.821, 4.992, 16.135], [1.742, 3.017, 22.626], [10.19, 6.402, 15.686], [3.492, 5.679, 21.527], [10.486, 9.558, 22.994], [10.382, 8.195, 19.235], [5.266, 0.284, 17.452], [3.39, 6.626, 12.385], [3.468, 10.615, 19.468], [5.254, 2.862, 17.422], [3.63, 1.616, 17.526], [8.644, 7.91, 17.343], [7.896, 3.549, 15.566], [1.352, 8.209, 17.263], [5.284, 5.474, 14.932], [6.75, 8.215, 18.863], [7.149, 2.955, 19.094], [5.272, 2.011, 14.505]]}, "run_times": ["melt and quench of 2 cells with the learned potential PET-MAD, 64 runs (155 atoms): 1,915 to 4,981 s each on 4 vCPUs (AMD EPYC, Intel Xeon).", "r²SCAN relaxation, 128 runs (155 atoms): 108 to 999 s each on 16 vCPUs (AMD EPYC, Intel Xeon).", "HSE06 single point, 4 runs (155 atoms): 549 to 798 s each on 16 vCPUs (AMD EPYC, Intel Xeon)."]}